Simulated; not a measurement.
{"formula": "TlNdAg2S3", "space_group": "Pnma", "property": "orbital make-up of the electronic states", "method": {"name": "r²SCAN, with Löwdin's projections of the states", "program": "our DFT code", "known_error": "In our tests on 61 crystals, our DFT code and VASP agreed within 0.05 eV on a centre and 1 point on a share nine times in ten, but another choice of orbitals often changes a share by 10 to 60% of itself, and typically moves a centre by 0.1 eV, or by 0.3 for an early metal's d and 0.7 for a metal's p."}, "notes": ["Our DFT code projects the states on free atoms' orbitals, made orthogonal by Löwdin's method, and our own script averages over energy, so counts and shares are approximate.", "A shell's centre is the mean energy of the middle 80% of its filled states, over all its element's atoms, and its marks are the means around their 10% and 90% points. Its count includes its share of the bonds, so a formally empty shell has one too.", "Energies are from the valence-band top, and states are counted down to −12 eV, or −17 for Tl 6s, Tl 6p, Nd 5d and S 3p. A shell may have gaps between its marks, so its centre is a mean and needn't be a level. Weight in a distant band can pull a mark far out, and the centre too.", "The shares of the highest filled and the lowest empty state are means over any states that are degenerate with them. Those within 0.3 eV can differ, since a flatter band nearby can outweigh that state.", "The d shell of Nd is wide enough to take in part of the neighbours' states, so its weight in the filled states can be too high.", "These states are calculated without spin–orbit coupling, which would split Tl 6p.", "The remaining notes are on the crystal's structure and ground state.", "Nd is calculated as trivalent, with its 4f electrons held in the core, so their moment and levels are left out. Its PAW file is pslibrary's, regenerated with an added f projector that was set by agreement with VASP.", "r²SCAN puts Cu's and Ag's filled d levels too high, so such a compound's gap is typically 0.6 to 1.1 eV too narrow, and can close.", "The ground state's values with spin–orbit coupling are our DFT code's without it, plus the changes that VASP finds in r²SCAN, since our DFT code can't add it with our PAW files that hold 4f electrons in the core."], "caution": "Some of these results are doubtful; see the notes after them.", "values": {"filled_shells": {"Tl 6s": {"electrons_per_atom": 1.9, "centre_eV": -4.61, "lower_mark_eV": -6.0, "upper_mark_eV": -1.3}, "Tl 6p": {"electrons_per_atom": 1.0, "centre_eV": null, "lower_mark_eV": null, "upper_mark_eV": -1.4}, "Ag 4d": {"electrons_per_atom": 9.8, "centre_eV": -3.55, "lower_mark_eV": -4.7, "upper_mark_eV": -1.7}, "Nd 5d": {"electrons_per_atom": 1.8, "centre_eV": null, "lower_mark_eV": null, "upper_mark_eV": -1.2}, "S 3p": {"electrons_per_atom": 4.8, "centre_eV": -2.49, "lower_mark_eV": -4.8, "upper_mark_eV": -0.7}}, "shares_within_0.3_eV_of_the_valence_band_top_percent": {"S 3p": 66, "Ag 4d": 27, "Nd 5d": 2, "Tl 6s": 1, "Tl 6p": 1, "the rest": 3}, "shares_within_0.3_eV_of_the_conduction_band_bottom_percent": {"Tl 6p": 21, "Nd 5d": 16, "S 3p": 14, "Tl 6s": 3, "Ag 4d": 2, "the rest": 45}, "shares_of_the_highest_filled_state_percent": {"S 3p": 68, "Ag 4d": 29, "Nd 5d": 2, "the rest": 1}, "shares_of_the_lowest_empty_state_percent": {"Tl 6p": 20, "Nd 5d": 11, "Tl 6s": 6, "S 3p": 5, "Ag 4d": 1, "the rest": 57}}, "structure": {"cell": {"a": 13.887, "b": 4.188, "c": 11.47}, "sites": [["Tl", "4c", 0.2305, 0.25, 0.0443], ["Ag", "4c", 0.1733, 0.25, 0.7743], ["Ag", "4c", 0.4629, 0.25, 0.5885], ["Nd", "4c", 0.0208, 0.25, 0.3365], ["S", "4c", 0.0985, 0.25, 0.5683], ["S", "4c", 0.3551, 0.25, 0.7671], ["S", "4c", 0.4109, 0.25, 0.3733]], "relaxed_in": "r²SCAN", "starting_structure": "a measured one from the Crystallography Open Database"}, "ground_state": {"method": "r²SCAN", "program": "our DFT code", "energy_above_hull_meV_per_atom": 0, "magnetic_order_without_4f_moments": "none"}, "notes_on_the_results": {"notes": ["Part of Tl 6p lies far down, among the s bands, which pull its lower mark down to −11.9 eV, and can pull its centre too, which comes out at −3.94 eV, so neither is given as a value.", "Part of Nd 5d lies far down, among the s bands, which pull its lower mark down to −11.2 eV, and can pull its centre too, which comes out at −3.51 eV, so neither is given as a value.", "The rest of the states lies in shells that aren't named, such as most elements' outer s, or in no orbital, as between the atoms. At the conduction-band bottom it is so large that the named shells are a poor description. Most metals' empty p shells aren't projected on, so their neighbours' counts and shares take in part of that weight."]}, "run_times": {"this_property": ["Our DFT code, r²SCAN single point with density of states (28 atoms, 54 k-points, 260-point k-mesh for the density of states): 85 s on 16 vCPUs (AMD EPYC)."]}}